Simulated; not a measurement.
{"formula": "BaLa2ZnO5", "space_group": "I4/mcm", "property": "point defect", "of": {"defect": "Zr on La's site"}, "method": {"name": "HSE06 supercell at one k-point, with the atoms held where r²SCAN left them after a search in PBEsol, and corrected for its size", "program": "VASP 6.6.1, with our DFT code for the band gap and the permittivities, and pydefect 0.10.1 for the correction", "known_error": "Twenty donors' levels were 0.13 eV from measured ones on average, but the eight deeper than 0.1 eV were 0.3 off and the worst 1.2."}, "notes": ["Charges from +1 to −1 were calculated, in a supercell of 72 atoms whose images lie 9.8 Å apart. There, at one mean-value k-point, away from Γ, VASP relaxed twelve defect structures with PBEsol, and then, with r²SCAN, the best at each charge that the defect held. A relaxation stops, often at its first step in the second functional, once it is predicted to gain under 4 meV more in the first or 8 meV in the second, and that gain is counted. One that runs out of steps may have up to 50 meV left. The size correction (after Kumagai and Oba) uses a static permittivity of 25 to 34 by axis.", "VASP then ran HSE06 on four of the defect's structures and on the perfect cell, with the atoms held. Those are the states that were stable in r²SCAN or might become so, with any other spin that lay lowest in PBEsol but that neither of the two could hold, and the hybrid hasn't tested any other charge. The valence-band top is the perfect cell's highest level, moved by r²SCAN's step from its k-point to the true top, and the gap of 4.7 eV is HSE06's by our DFT code.", "Only the nearest neighbours are listed, so longer bonds may be left out.", "The remaining notes are on the crystal's structure and ground state.", "The gap in r²SCAN is typically 20 to 30% too narrow, by our tests."], "caution": "Some of these results are doubtful; see the notes after them.", "values": {"host_band_gap_eV": 4.65, "stable_charges": [1, 0], "further_charges_may_be_stable": true, "transition_levels": [{"charges": "+1/0", "above_valence_band_eV": null, "below_conduction_band_eV": null}]}, "structure": {"cell": {"a": 6.905, "c": 11.588}, "sites": [["Ba", "4a", 0, 0, 0.25], ["La", "8h", 0.1747, 0.6747, 0], ["Zn", "4b", 0, 0.5, 0.25], ["O", "4c", 0, 0, 0], ["O", "16l", 0.1452, 0.6452, 0.3661]], "relaxed_in": "r²SCAN", "starting_structure": "a measured one from the Crystallography Open Database"}, "ground_state": {"method": "r²SCAN", "program": "our DFT code", "energy_above_hull_meV_per_atom": 0, "magnetic_order": "none"}, "notes_on_the_results": {"notes": ["As the Fermi level rises through the gap, the defect's charge goes from +1 to 0. (+1/0) isn't settled: at a charge of 0, the study in r²SCAN, with self-interaction taken out, traps its electron, and the hybrid binds it less than that study does, and by under 0.6 eV if at all, on a structure from that study. Whatever that state's energy, the charges +1 and −1 cross 4.51 eV above the valence-band top and 0.15 eV below the conduction-band bottom, so the donor level is at least that deep. It isn't known whether the defect can turn negative.", "Counting from the valence-band top, the study from r²SCAN's energies, in the same gap, has (+1/0) at 3.95 eV. That study's energy at a charge of 0 isn't plain r²SCAN's, whose self-interaction tends to spread a carrier. The trapped electron's energy is taken from its orbital, as calculated in the same structure without that carrier.", "At a charge of +1, it has 6 O at 2.09 to 2.25 Å, where La had 8 O at 2.35 to 2.71 Å (of which 2 O are now 3.30 to 3.33 Å away), and lies 0.4 Å off the site.", "With self-interaction taken out, the study in r²SCAN traps an electron 0.71 eV from the conduction-band bottom, at a charge of 0. Methods can differ by half an eV or more on such a carrier, even on one structure.", "Where Zr has a partly filled d or f shell, its levels are less sure, since its structures and spins come from semilocal functionals, and a hybrid too can misplace such a shell. Much of the conduction-band bottom lies on La, whose 4f levels r²SCAN misplaces, so the defect's levels are less sure than usual. At a charge of −1 the extra electrons spread widely from each of the search's usual starting structures that settled in PBEsol, whose conduction band lies too low. So four distorted starting structures were relaxed again at a k-point where that band lies 0.55 eV higher. The lowest structure that kept those electrons localised was relaxed in r²SCAN at the usual k-point, and kept them there too.", "These further numbers aren't settled. A state at a charge of 0 isn't counted, since a carrier is bound less than in r²SCAN with its self-interaction taken out. If it is counted, then by HSE06's own states, at +1, 0 and −1, (+1/0) lies 0.33 eV below the conduction-band bottom.", "No starting structure put a second electron into the first one's distortion, so a state with two may lie lower than any here, which would deepen its level or add one.", "HSE06 often makes so wide a gap too narrow, by a few tenths of an eV or, in the widest, by over 2 eV, so levels may lie further from one edge or both than is given, and one just inside the true gap may be missed."]}, "run_times": {"this_property": ["Our DFT code, r²SCAN single point (18 atoms, 32 k-points): 10 s on 4 vCPUs (AMD EPYC).", "Our DFT code, HSE06 single point with band energies (18 atoms, 16 k-points, bands at 1 k-point): 37 s on 16 vCPUs (AMD EPYC).", "Our DFT code, r²SCAN single point with band energies (18 atoms, 75 k-points, bands at 4 k-points): 11 s on 4 vCPUs (AMD EPYC).", "Our DFT code, r²SCAN DFPT Γ-point phonons, permittivity and Born charges with their ground state (18 atoms, 32 k-points, further k-points of its own for the field's response): 23 s on 16 vCPUs (AMD EPYC).", "pydefect, finite-size charge corrections, 25 runs: 2 to 6 s each on 4 vCPUs, summing to 82 s.", "Its runs, timed or not, include those on the perfect crystal, and the semilocal search for the defect's structures."]}}